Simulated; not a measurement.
{"formula": "Ag3In", "space_group": "I4/mmm", "property": "electric field gradients and quadrupole couplings", "method": {"name": "r²SCAN", "program": "dft", "known_error": "In our tests on 74 crystals, 83 quadrupole couplings of various elements lay typically 10% from the measured ones, and within 25% four times in five, though small ones can be far off."}, "notes": ["The gradients are for atoms at rest. Vzz is the tensor's principal value of largest size. A coupling is the size of eQVzz/h, for the isotope's tabulated quadrupole moment Q (Stone, IAEA, INDC(NDS)-0833, 2021). A site's number counts its element's sites in the structure's order.", "Spin–orbit coupling is left out, which can move the gradients at and beside In. In our tests it moved some heavy elements' by next to nothing, and Bi's in Bi₂Se₃ by over half."], "caution": "Some of these results are doubtful; see the notes after them.", "structure": {"cell": {"a": 4.201, "c": 8.317}, "sites": [["Ag", "2a", 0, 0, 0], ["Ag", "4d", 0, 0.5, 0.25], ["In", "2b", 0, 0, 0.5]], "relaxed_in": "r²SCAN", "starting_structure": "a calculated one from the Alexandria database"}, "values": {"sites": {"Ag1": {"Vzz_1e21_V_per_m2": -1.74, "asymmetry": 0.0}, "Ag2": {"Vzz_1e21_V_per_m2": 1.26, "asymmetry": 0.0}, "In": {"Vzz_1e21_V_per_m2": -0.45, "asymmetry": 0.0, "Vzz_axis": "along c", "isotope": "115In", "quadrupole_coupling_size_MHz": 8.4, "highest_NQR_line_MHz": 1.4}}}, "ground_state": {"method": "r²SCAN", "program": "dft", "energy_above_hull_meV_per_atom": 6, "magnetic_order": "none"}, "notes_on_the_results": {"notes": ["At In, a coarser mesh of k-points changes the gradient by 10%.", "By Löwdin's projections, In's p orbital along the axis of Vzz holds 0.95 electrons, and the two across it 0.89 each on average. These counts move charge from anions to cations, so they compare only between sites with like neighbours, and to about 0.03 electron. In our tests an imbalance of under 0.2 electron followed the gradient poorly.", "At Ag1 and Ag2, a coarser mesh of k-points may change the gradient by up to a quarter, or by 0.04 × 10²¹ V/m² where it is small.", "The remaining notes are on the crystal's structure and ground state.", "The crystal lies 6 meV per atom above another structure of this formula, one built by analogy with a form of Au₃In, in space group Pmmn."]}, "run_times": {"this_property": ["r²SCAN single point with electric field gradients (4 atoms, 16,000 k-points): 18 s on 16 vCPUs (AMD EPYC).", "r²SCAN single point with electric field gradients (4 atoms, 5,488 k-points): 22 s on 4 vCPUs (AMD EPYC).", "r²SCAN single point (4 atoms, 3,200 k-points): 21 s on 4 vCPUs (AMD EPYC).", "Together these used 7.7 vCPU-minutes."]}}